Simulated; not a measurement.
{"formula": "MgPd2Sb", "space_group": "P4/mmm", "property": "optical response and colour of a metal", "method": {"name": "r²SCAN", "program": "dft", "known_error": "In our tests on 21 metals, its reflectance near 633 nm missed the measured one by 4 percentage points in the median, but by 19 to 28 in copper, TiN and AuAl₂, and in an earlier test by 38 in VN."}, "notes": ["The spectrum is that of independent particles, without local fields or spin–orbit coupling. The free electrons' damping isn't calculated, but taken as 0.1 eV. The transitions between bands are smeared by 0.1 eV, and their lifetimes, which would smooth peaks and dips, are left out.", "A reflectance is a flat surface's at normal incidence, and the colour is that of its mirror reflection in daylight. They and ε are means over polarisations. The film is free-standing and has that mean ε, and the sunlight is AM1.5G. The sphere is far smaller than the wavelength, and a value for a range is a mean over photon energy. The dip is the lowest clear local minimum from 390 to 750 nm, and its place is only rough.", "The lowest plasmon is taken as the first energy at which ε₁ rises through zero with an ε₂ under 2, or under 5 if that zero is sharp. The strongest peak of energy loss can lie far higher. Over 8 eV ε₁ often grazes zero, so the plasmon can be many eV wide, and another zero could have counted. Its energy hasn't been tested against measurement."], "caution": "The crystal's structure or ground state is in some doubt; see the notes after the results.", "structure": {"cell": {"a": 4.364, "c": 3.606}, "sites": [["Mg", "1a", 0, 0, 0], ["Pd", "2e", 0, 0.5, 0.5], ["Sb", "1c", 0.5, 0.5, 0]], "relaxed_in": "r²SCAN", "starting_structure": "a calculated one from the Open Quantum Materials Database"}, "values": {"unscreened_plasma_energy_of_free_electrons_eV": 7.01, "least_unscreened_plasma_energy_over_polarisations_eV": 6.27, "polarisation_of_plasmon_and_onset": "along c", "lowest_plasmon_eV": 15.1, "interband_onset_eV": null, "reflectance_percent": {"450 nm": 44, "550 nm": 48, "633 nm": 58, "650 nm": 60}, "permittivity_at_633_nm": {"ε1": -5.7, "ε2": 7.0}, "dip_in_reflectance": {"wavelength_nm": 490, "reflectance_percent": 42}, "interband_ε2": {"0.5 eV": 22, "0.75 eV": 32, "1 eV": 22, "1.25 eV": 11, "1.5 eV": 8.3, "2 eV": 6.5, "3 eV": 12, "5 eV": 6.9}, "plasmonic_quality_−ε1/ε2_at_633_nm": 0.81, "colour_CIELAB": {"L*": 76, "a*": 7, "b*": 6, "C*": 9}, "sunlight_absorbed_by_an_opaque_piece_percent": 33, "daylight_through_a_10_nm_film_percent": 47, "width_of_hyperbolic_range_eV": 0.0, "absorption_of_a_small_sphere_in_water_um2_per_um3": {"400 to 700 nm": 23, "700 to 1350 nm": 5.6}, "mean_interband_ε2_from_800_to_2500_nm": 20}, "ground_state": {"method": "r²SCAN", "program": "dft", "energy_above_hull_meV_per_atom": 59, "magnetic_order": "none"}, "notes_on_the_results": {"notes": ["The free electrons' plasma energy is 7.01 eV (6.3 across c and 8.3 along c). The plasmon is given for light polarised along c, where the crystal conducts best. That polarisation's ε₁ first rises through zero at 10.50 eV, but with an ε₂ of 2.3 that is too damped to count as a plasmon. With such a loss a zero counts only if its width is under a fifth of its energy, and this one's width is 4.29 eV. The lowest zero that is sharp, or has little loss, is the plasmon at 15.10 eV.", "Up to 8 eV, the mean ε₂ of the transitions between bands has local peaks of 34 at 0.8 eV and 12 at 2.9 eV. For light polarised along c, the ε₂ of the transitions between bands is already over 1 at 0.3 eV, the lowest energy that is looked at, so no onset is given. A clear window, in which it stays under 1 just above the plasmon, is looked for only where the plasmon lies under 5 eV.", "At 633 nm, by axis, ε is −1.6 + 8.5i across c and −14 + 4.1i along c. Depending on the polarisation, it reflects 44% across c and 87% along c, a contrast of 43 points.", "The absorption of a small sphere of it in water has no strong, clear peak between 0.5 and 5 eV, but rises to 67 μm² per μm³ by 5 eV. The sphere's plasmon needs ε₁ near −3.5 and a small ε₂.", "From 2.08 eV to 2.97 eV, ε₁ is negative for one polarisation and positive for another, and that is the widest of several such stretches. But to count as hyperbolic it has to be larger in size than ε₂ in both, and no such range is 0.05 eV wide. Within that stretch it comes nearest at 2.48 eV, where ε is 3.9 + 11i across c and −3.5 + 6.1i along c.", "The remaining notes are on the crystal's structure and ground state.", "Another structure of this formula, one from the Materials Project in space group Fm-3m, lies 28 meV per atom below the crystal."]}, "run_times": {"this_property": ["r²SCAN single point with independent-particle optics (4 atoms, 784 k-points, 392-point k-mesh for the optics, 64 bands, k·p interpolation between the k-points): 44 s on 4 vCPUs (Intel Xeon)."]}}